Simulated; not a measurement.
{"material": "amorphous Zr₅₇Al₃₃Hf₁₀ oxide", "nominal_atomic_percent": {"Al": 11.64, "Hf": 3.53, "O": 64.73, "Zr": 20.11}, "how_its_cells_were_made": "The learned potential PET-MAD-S 1.6 cooled 6 melts of about 100 atoms (starting temperature 3600 to 4200 K) at 78 to 93 K/ps, with its pressure corrected to DFT's, to 45% of their starting temperature, and then to 300 K in a few ps. VASP, in r²SCAN+rVV10 without spin, then relaxed each glass's atoms and volume at 0 K. Springs kept the hot anions from pairing. So fast a quench leaves more disorder than a real glass has, and the composition may really crystallise or unmix.", "cell": "Number 5 of 6. One cell's values scatter about the glass's.", "atoms_in_the_cell": {"Al": 10, "Hf": 4, "O": 63, "Zr": 20}, "structure": {"method": "A learned potential's quench, last relaxed in r²SCAN+rVV10 by our DFT code.", "cubic_cell_side_angstrom": 10.52, "positions_angstrom": {"Al": [[1.74, 1.65, 2.97], [8.03, 3.34, 6.74], [4.4, 7.85, 3.63], [3.6, 1.33, 10.35], [7.65, 3.1, 4.02], [2.25, 3.46, 7.33], [6.89, 1.55, 10.01], [1.27, 5.72, 6.08], [9.01, 3.15, 1.02], [5.95, 5.39, 4.62]], "Hf": [[7.92, 6.97, 3.34], [3.93, 2.89, 4.54], [8.61, 0.07, 7.6], [6.05, 0.61, 3.04]], "O": [[5.44, 5.62, 8.9], [6.89, 2.77, 8.16], [6.65, 0.16, 7.04], [9.72, 0.15, 5.7], [1.77, 1.18, 9.82], [10.24, 0.26, 8.9], [3.37, 3.12, 0.13], [3.45, 10.02, 9.99], [1.69, 0.35, 1.82], [7.48, 7.35, 1.37], [8.66, 7.27, 5.23], [4.86, 1.06, 5.02], [4.74, 9.63, 3.39], [4.26, 0.97, 1.52], [7.43, 10.4, 9.36], [5.32, 5.32, 1.25], [6.24, 3.11, 0.13], [3.8, 2.98, 6.7], [9.73, 6.59, 2.38], [3.83, 7.87, 8.58], [9.05, 8.7, 7.32], [3.91, 10.47, 7.23], [1.66, 9.47, 6.31], [7.42, 4.96, 3.76], [7.51, 9.44, 2.91], [9.4, 8.59, 10.5], [10.25, 8.95, 3.73], [4.08, 7.64, 1.84], [7.9, 6.6, 9.25], [5.92, 6.99, 3.78], [1.4, 3.89, 8.81], [2.73, 5.73, 7.16], [1.54, 8.45, 1.12], [1.84, 5.57, 2.14], [0.3, 6.71, 7.2], [5.75, 8.68, 10.46], [1.22, 8.78, 9.03], [4.15, 7.98, 5.49], [1.05, 6.84, 4.79], [0.47, 6.01, 10.16], [6.23, 8.07, 7.6], [8.4, 4.7, 0.43], [2.87, 3.01, 2.8], [6.3, 5.93, 6.25], [9.43, 0.1, 1.41], [0.24, 3.16, 0.64], [9.31, 2.14, 7.39], [8.4, 2.67, 2.5], [5.64, 2.72, 3.23], [1.26, 3.96, 5.89], [4.31, 4.83, 4.57], [6.56, 3.14, 5.67], [8.64, 2.24, 10.04], [0.1, 1.73, 3.61], [2.35, 1.27, 4.64], [6.76, 0.69, 1.14], [1.4, 1.77, 7.32], [8.3, 4.84, 7.59], [5.12, 1.23, 9.2], [3.0, 5.97, 10.14], [9.05, 3.28, 5.23], [2.59, 8.7, 3.57], [7.56, 1.15, 4.23]], "Zr": [[2.05, 10.37, 8.17], [4.86, 3.47, 1.48], [1.8, 4.51, 0.49], [0.07, 2.31, 9.15], [9.17, 6.58, 0.32], [10.41, 8.46, 5.71], [7.92, 6.9, 7.2], [3.32, 9.58, 1.64], [0.12, 2.11, 5.62], [5.48, 1.78, 7.01], [0.41, 9.94, 0.29], [4.79, 6.81, 0.07], [4.63, 6.73, 7.08], [7.64, 9.34, 0.77], [7.1, 4.57, 9.33], [3.39, 9.99, 5.2], [1.72, 6.88, 8.79], [5.35, 9.58, 8.68], [9.18, 0.2, 3.43], [1.11, 7.29, 2.8]]}}, "density": {"method": "The volume that VASP's r²SCAN+rVV10 gave after the learned potential's quench.", "known_error": "It was 4% from the measured density (root mean square) in 45 oxide glasses and dense films.", "g_per_cm3": 5.44}, "thermal_conductivity": {"method": "Calculated by the harmonic theory of Allen and Feldman, in r²SCAN+rVV10 without spin, by our plane-wave PAW DFT code. That relaxed the cell's atoms again at its volume, to 0.003 eV/Å, and found its force constants by perturbation theory, at 500 eV and Γ. They were interpolated to 4×4×4 wavevectors, with the long-ranged forces of the Born charges. A mode's diffusivity sums its couplings to the others by the heat flux, and we gave that sum's delta function a Gaussian's standard deviation of 1.3 meV, which is four spacings of the lower half of the modes. The modes have Bose–Einstein statistics, and the structure is frozen at every temperature. Anharmonicity, the long free paths of sound waves, any electrons' heat and a film's interfaces are left out.", "known_error": "It usually reads low, and it failed its check on films. For about 55 bulk oxide glasses at room temperature, it gave a median 0.8 of the measured value, and 0.65 to 1.1 for eight in ten. About a quarter of those were measured as diffusivities, which we multiplied by our own heat capacities. For 19 oxide and nitride films the median was 0.8 too, but that range was 0.5 to 1.6, and it predicted the changes between one laboratory's films no better than assuming none. In–Zn and In–Ga–Zn oxides read 0.45 to 0.75, and no oxide of Hf or Zr could be checked. Other temperatures are nearly unchecked, and the cold values can be much lower still, as Si₃N₄'s was at 100 K.", "at_300_k_w_per_m_k": 0.968, "along_x_y_and_z_at_300_k_w_per_m_k": [0.96, 0.957, 0.987], "by_temperature_w_per_m_k": {"100 K": 0.431, "150 K": 0.632, "200 K": 0.782, "250 K": 0.891, "300 K": 0.968, "400 K": 1.06, "500 K": 1.12, "600 K": 1.15}}, "dielectric_response": {"method": "Perturbation theory in r²SCAN+rVV10 by our DFT code, on a shifted 2×2×2 mesh, with the ions' part from the harmonic modes at Γ. One soft mode can dominate that part in a cell.", "known_error": "These weren't themselves checked against measurements. In 356 oxide cells both constants were a median 2% above those of a method in VASP, whose static constant erred by about 25% against measured oxides. That one was 1.6 to 1.8 times too high for five of nine films with much La or Zr, and only 0.4 to 0.6 of the four highest measured constants, those of Nb₂O₅, SrTa₂O₆, LaLuO₃ and a bismuth borate.", "electronic_dielectric_constant": 4.17, "static_dielectric_constant": 20.6, "mean_born_charges_e": {"Al": 3.04, "Hf": 4.92, "O": -2.39, "Zr": 5.01}}, "run_times": ["r²SCAN+rVV10 relaxation, perturbation theory with a field and Allen–Feldman sums in our DFT code (97 atoms): 478 s on 16 vCPUs (AMD EPYC)."]}